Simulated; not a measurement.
{"formula": "PdPtGe2", "space_group": "Pmn2_1", "property": "relaxed structure and formation energy", "method": {"name": "r²SCAN", "program": "our DFT code", "known_error": "On alloys and other crystals with few anions or none in our tests, it missed measured formation enthalpies by 0.05 eV per atom and volumes by 1.5% on average. Its competing phases and elements may have used any of our builds. Put on one zero, their energies agreed within 0.13 meV per atom in nine of ten, but about one magnetic run in fifty ended in another state."}, "notes": ["A learned potential took the relaxation's first steps, and DFT finished it. No distortion of lower symmetry was looked for, except any that an order of spins or orbitals brings, so the crystal may be unstable against one.", "The values with spin–orbit coupling rest on a further run, with no atom moved. All the others leave it out. In our tests on six compounds, our DFT code and VASP differed by 0.01 eV per atom on average in the coupling's effect on the formation energy.", "The hull is built from a list of measured and predicted phases of these elements, in the same method. Most of those were relaxed by a learned potential and then loosely by DFT, which in a few left the potential's cell as it was.", "In our tests the cohesive energies of 22 transition metals missed by 0.4 eV per atom on average, and a compound carries its elements' errors in proportion.", "The states at the Fermi level are averaged over about 0.1 eV.", "A label such as Ge1 counts that element's sites, in the structure's order.", "The formation energy is relative to fcc Pd (ferromagnetic in r²SCAN, unlike the real metal; the moments lower that metal by about 10 meV per Pd atom), fcc Pt and diamond Ge."], "caution": "Some of these results are doubtful; see the notes after them.", "structure": {"cell": {"a": 3.649, "b": 5.764, "c": 6.196}, "sites": [["Pd", "2a", 0, 0.2481, 0], ["Pt", "2a", 0, 0.7503, 0.1137], ["Ge", "2a", 0, 0.0652, 0.3898], ["Ge", "2a", 0, 0.5587, 0.7231]], "relaxed_in": "r²SCAN", "before_relaxation": {"source": "a calculated one from the Open Quantum Materials Database", "space_group": "Pmn2_1", "cell": {"a": 3.665, "b": 5.84, "c": 6.266}, "sites": [["Pd", "2a", 0, 0.246, 0], ["Pt", "2a", 0, 0.7489, 0.1147], ["Ge", "2a", 0, 0.0664, 0.3895], ["Ge", "2a", 0, 0.5586, 0.7239]]}}, "values": {"formation_energy_eV_per_atom": -0.458, "energy_above_hull_meV_per_atom": 0, "cohesive_energy_eV_per_atom": 4.84, "band_gap_eV": 0.0, "states_at_fermi_level_per_eV_per_atom": 0.26, "unenhanced_sommerfeld_coefficient_mJ_per_K2_per_mol_of_atoms": 0.61, "density_g_per_cm3": 11.38, "volume_Å3_per_atom": 16.29, "magnetic_order": "none", "formation_energy_with_spin_orbit_eV_per_atom": -0.442, "band_gap_with_spin_orbit_eV": 0.0, "states_at_fermi_level_with_spin_orbit_per_eV_per_atom": 0.27, "dimensions_of_bonding": 3, "is_polar": true, "nearest_neighbours_Å": {"Pd–Ge": 2.48, "Pt–Ge": 2.49}, "neighbours": {"Pd": "6 Ge at 2.48 to 2.66 Å and 4 Pt (1 at 2.95, 1 at 2.98 and 2 at 3.01 Å)", "Pt": "6 Ge at 2.49 to 2.66 Å and 4 Pd (1 at 2.95, 1 at 2.98 and 2 at 3.01 Å)", "Ge1": "3 Pt (1 at 2.49 and 2 at 2.53 Å) and 3 Pd (1 at 2.64 and 2 at 2.66 Å)", "Ge2": "3 Pd (1 at 2.48 and 2 at 2.55 Å) and 3 Pt (2 at 2.64 and 1 at 2.66 Å)"}, "shortest_distances_of_other_pairs_Å": {"Ge–Ge": 3.02, "Pd–Pd": 3.65, "Pt–Pt": 3.65}, "lowest_mixture_of_other_formulas": [{"formula": "PdPt3Ge4", "space_group": "Pm", "share_of_atoms": 0.5, "formation_energy_eV_per_atom": -0.467, "structure_is_from": "OQMD"}, {"formula": "Pd3PtGe4", "space_group": "Pm", "share_of_atoms": 0.5, "formation_energy_eV_per_atom": -0.44, "structure_is_from": "OQMD"}], "energy_above_that_mixture_meV_per_atom": -5}, "notes_on_the_results": {"notes": ["Another structure of this formula, one from OQMD in space group P2_1/m, lies 4 meV per atom below the crystal, which counts as a tie, and has nearly the same volume.", "No lower state came from starting with parallel spins."]}, "run_times": {"relaxation_and_ground_state": ["The learned potential PET-MAD, first guess at the structure, which DFT may not use (8 atoms): 11 s on 4 vCPUs (AMD EPYC).", "Our DFT code, r²SCAN single point, 5 runs (8 atoms): from 12 s (240 k-points, light settings) to 31 s (672 k-points) on 4 vCPUs (AMD EPYC), summing to 1.7 min.", "Our DFT code, r²SCAN relaxation, 2 runs (8 atoms, 5 steps): 13 s (300 k-points) and 20 s (672 k-points) on 16 vCPUs (AMD EPYC).", "Our DFT code, r²SCAN single point with band energies (8 atoms, 320 k-points, bands at 305 k-points): 11 s on 16 vCPUs (AMD EPYC).", "Our DFT code, r²SCAN single point with density of states (8 atoms, 160 k-points, 1,280-point k-mesh for the density of states): 20 s on 4 vCPUs (AMD EPYC).", "Our DFT code, r²SCAN+SOC single point with density of states (8 atoms, 160 k-points, 1,280-point k-mesh for the density of states): 34 s on 16 vCPUs (AMD EPYC).", "Together these used 30 vCPU-minutes."]}}